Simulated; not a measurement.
{"property": "binding energies and charge levels of a defect pair", "host": "4H-SiC", "formula": "SiC", "space_group": "P6_3mc", "defect": "Ga on a site of Si next to P on a site of Si", "symbol": "Ga_Si–P_Si", "method": "The defects' values and the gaps are calculated by DFT, and not measured. The main ones are the hybrid HSE06's, with r²SCAN's beside them where those were obtained. The program is the DFT code, a plane-wave PAW code, at 420 eV, with one mean-value k-point in each supercell. In every functional the cell is held at r²SCAN's lattice, and the host's sites and the distances between them are r²SCAN's. At each charge r²SCAN relaxed many starts in the small cell (sites, bonds made or broken, spins and random moves), and the best of those in the main cell. HSE06 then relaxed the best few at the charges that might be stable, with further starts where a carrier might settle on one atom. In the main cell the lowest states' energies add r²SCAN's change from that k-point to a 2×2×2 mesh. Charged cells have Kumagai and Oba's correction (Phys. Rev. B 89, 195205), by our own code, with the static permittivity. Band edges are the perfect crystal's in the same functional, a hybrid's from a coarse mesh plus r²SCAN's change to a fine one, and they aren't shifted to the measured gap. As a check of the size, r²SCAN's lowest structures were relaxed again in the large cell. There is no spin–orbit coupling, dispersion term or vibrational energy. Each run's spin is collinear and fixed. Open shells with no net spin were tried only on dangling bonds in a covalent crystal, or where some moments had turned over by themselves. Holes on separate anions were mostly tried only with parallel spins, so their net spin is undecided.", "known_error": "Against 60 measured levels of pairs, most of them in Si and none a deep one in an oxide, this method's HSE06 missed by 0.09 eV on average and by at most 0.42, so close levels or spins may be in the wrong order, and 14 of the 60 came out metastable or at or beyond a band's edge. Against 18 measured binding energies HSE06 missed by 0.21 eV on average and by at most 0.74, nearly always binding too strongly. Other functionals' values weren't checked against measurements. Levels in wide-gap oxides and nitrides are probably less sure, since they move with the share of exact exchange. The large cell moved about 95% of r²SCAN's levels and bindings by 0.09 eV or less, though it tends to move a layered host's further. Searching 61 defects again, with three times the random moves, found a lower state in HSE06 for 5 of them, by 0.2 to 0.5 eV, and at 7 of 183 stable charges.", "definitions": "The two parts are nearest neighbours of their kinds of site, and an interstitial lies beside its partner or on an atom beside it. A binding energy is the separate parts' energy less the pair's, so it's positive where they attract. At a fixed charge the parts share it in the cheapest way that their counted states allow, which may leave a hole (h⁺) or an electron (e⁻) to the crystal. At a given Fermi level each has its own stable charge, and electrons come and go at that level. A neutral defect is the lowest of its neutral state and its charged ones with their carriers given to the crystal, at the band's edge or self-trapped. Each charge has the lowest sites, shape and spin that were found for it, so a level may join states on unlike sites. Levels are thermodynamic. Stable charges, structures and unlabelled values are HSE06's. A level at or just beyond an edge is of a localised state, and may lie inside the real gap, above all where HSE06's is too narrow. Another functional's values are for the same charges, from its own valence band, and may lie outside its own gap. They're left out where no such state was obtained in it, or its lowest isn't counted. A state isn't counted if a carrier has over 30% of its weight spread on the far half of the atoms, so shallow, hydrogen-like levels are missing, and such a donor or acceptor shows as charged across the gap. Nor is one in which the host breaks down at an extreme charge, by joining its anions with more holes than the parts bring or by further atoms leaving their sites, though most that have a milder charge's shape do count, as do most pairs with v_O at +2. Such states weren't searched in full. A state's energy is its cell's less the perfect cell's, with its electrons exchanged at the valence band's top and no reservoir for its atoms. Its nearest atoms are in Å from its middle. An atom's moment is the spin in its share of the cell, which can be a neighbour's dangling bond's. A small v is a vacancy.", "notes_with_values_in_HSE06_unless_they_name_another_method": [], "band_gap_eV": {"HSE06": 3.14, "r2SCAN": 2.6}, "binding_energies": {"at_fixed_charge": [{"reaction": "Ga_Si(-1) + P_Si(+1) → Ga_Si–P_Si(0)", "binding_eV": {"HSE06": 0.51, "r2SCAN": 0.51, "r2SCAN_in_the_large_cell": 0.5}}], "by_fermi_level_in_HSE06": [{"fermi_level": "the valence band's top", "reaction": "Ga_Si(0) + P_Si(+1) + e⁻ → Ga_Si–P_Si(0)", "binding_eV": {"HSE06": 0.29}}, {"fermi_level": "mid-gap", "reaction": "Ga_Si(-1) + P_Si(+1) → Ga_Si–P_Si(0)", "binding_eV": {"HSE06": 0.51}}, {"fermi_level": "the conduction band's bottom", "reaction": "Ga_Si(-1) + P_Si(+1) → Ga_Si–P_Si(0)", "binding_eV": {"HSE06": 0.51}}], "between_neutral_defects_in_HSE06": {"binding_eV": {"HSE06": 3.43}, "with_their_carriers_in_the_crystal": ["P_Si(+1)"]}, "further_apart_in_r2SCAN": {"charge": 0, "about": "Some pairings beyond nearest neighbours, on the nearest pair's kinds of site, each relaxed once at its spin, with no search. A negative energy means that it's bound more strongly.", "pairings": [{"sites_apart_Å": 4.36, "energy_above_the_nearest_pair_eV": {"r2SCAN": 0.17}}, {"sites_apart_Å": 4.36, "energy_above_the_nearest_pair_eV": {"r2SCAN": 0.18}}]}}, "stable_charges_in_HSE06": [0], "charge_transition_levels": [], "parts_alone": {"Ga_Si": {"stable_charges_in_HSE06": [0, -1], "charge_transition_levels": [{"transition": "(0/-1)", "above_valence_band_eV": {"HSE06": 0.23, "r2SCAN": 0.11}, "below_conduction_band_in_HSE06_eV": 2.91}]}, "P_Si": {"stable_charges_in_HSE06": [1], "charge_transition_levels": []}}, "states": [{"method": "HSE06, with r²SCAN's change to the finer mesh in its energy", "charge": 1, "stable_for_fermi_levels_eV": null, "net_spin_μB": 1, "structure": "One P lies on a 4-fold site of Si, with 4 C at 1.78 to 1.82 Å. One Ga lies on a 4-fold site of Si, with 4 C at 1.97 to 2.06 Å. Those two atoms are 3.11 Å apart. Its largest moments, in μB, are 0.23 on C.", "energy_eV": {"HSE06": -3264.774}, "of_which_Kumagai_Oba_correction_eV": 0.177}, {"method": "HSE06, with r²SCAN's change to the finer mesh in its energy", "charge": 0, "stable_for_fermi_levels_eV": [0.0, 3.14], "net_spin_μB": 0, "structure": "One Ga lies on a 4-fold site of Si, with 4 C at 1.99 to 2.03 Å. One P lies on a 4-fold site of Si, with 4 C at 1.78 to 1.82 Å. Those two atoms are 3.10 Å apart.", "energy_eV": {"HSE06": -3264.905}, "of_which_Kumagai_Oba_correction_eV": 0, "nearest_atoms": ["Ga 0.78 0.45 1.26", "P -0.78 -0.45 -1.26", "C -0.85 -0.49 0.52", "C -2.26 -1.30 -1.89", "C 0.71 -1.30 -1.87", "C -0.77 1.27 -1.87", "C 2.40 -0.49 0.59", "C 0.77 2.33 0.59", "C 0.77 0.44 3.25"], "next_state_found": {"method": "HSE06, with r²SCAN's change to the finer mesh in its energy", "higher_by_eV": {"HSE06": 0.04}, "net_spin_μB": 0, "structure": "One Ga lies on a 4-fold site of Si, with 4 C at 1.99 to 2.03 Å. One P lies on a 4-fold site of Si, with 4 C at 1.77 to 1.84 Å. Those two atoms are 3.09 Å apart."}}], "search": {"charges_tried": [-2, -1, 0, 1, 2], "r2SCAN_relaxations_in_the_small_cell": 324, "r2SCAN_relaxations_in_the_main_cell": 14, "HSE06_relaxations": 6}, "host_crystal": {"lattice": "relaxed in r²SCAN", "primitive_cell_Å": ["3.0775 0.0000 0.0000", "-1.5388 2.6652 0.0000", "0.0000 0.0000 10.0765"], "atoms_Å": ["Si 0.0000 0.0000 10.0762", "Si 0.0000 0.0000 5.0380", "Si 0.0000 1.7768 2.5194", "Si 1.5388 0.8884 7.5577", "C 0.0000 0.0000 1.8885", "C 0.0000 0.0000 6.9268", "C 0.0000 1.7768 4.4143", "C 1.5388 0.8884 9.4526"], "static_permittivity_in_r2SCAN_xx_yy_zz": [9.7, 9.7, 10.4], "supercells": {"small": {"atoms": 96, "nearest_image_Å": 10.7}, "main": {"atoms": 160, "nearest_image_Å": 12.3, "matrix": [[0, 4, 0], [2, -1, -1], [-5, -2, 0]], "k_point": [0.188, 0.145, 0.25]}, "large": {"atoms": 320, "nearest_image_Å": 15.9}}}, "run_times": ["search of many r²SCAN relaxations, four at a time, in the small cell, 9 runs (96 atoms): 456 to 1,306 s each on 16 vCPUs (AMD EPYC).", "r²SCAN relaxation, in the main cell, 18 runs: 22 to 71 s each on 8 vCPUs (AMD EPYC, Intel Xeon).", "HSE06 band edges, in the primitive cell (8 atoms): 8 s on 32 vCPUs (AMD EPYC).", "r²SCAN band edges, in the primitive cell, 2 runs (8 atoms): 6 to 10 s each on 32 vCPUs (AMD EPYC).", "HSE06 relaxation, in the main cell, 7 runs: 5 to 12 s each on one H100.", "r²SCAN single point, in the main cell on 2×2×2 k-points, 16 runs: 30 to 145 s each on 16 vCPUs (AMD EPYC, Intel Xeon).", "r²SCAN single point, in the main cell, 6 runs: 23 to 40 s each on 8 vCPUs (AMD EPYC).", "r²SCAN relaxation, in the large cell: 31 s on 32 vCPUs (AMD EPYC).", "r²SCAN relaxation, in the large cell, 2 runs: 5 to 6 s each on one H100."]}